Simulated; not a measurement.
{"formula": "Na2PrHoSe4", "space_group": "P2/m", "property": "refractive index and optical absorption", "method": {"name": "r²SCAN+rVV10 by independent particles, moved to HSE06's gap, without excitons, local fields, phonons or spin–orbit coupling", "program": "our DFT code", "known_error": "We have no test with 4f electrons held in the core, and in our tests on 54 other crystals with direct gaps over 1.2 eV, it missed the refractive index measured below the gap by 3% on average."}, "notes": ["The 4f electrons of Pr and Ho are held in the core, so every transition from or to them is missing, and the real crystal can absorb light below these onsets.", "The onsets share the error of HSE06's gap. In our tests on six semiconductors with 4f electrons in the core, HSE06's gap was narrower than the measured one, mostly an edge of absorption, by 0.35 eV on average and by up to 0.6.", "The remaining notes are on the crystal's structure and ground state.", "Pr and Ho are calculated as trivalent, with their 4f electrons held in the core, so those moments and levels are left out. Their PAW files are pslibrary's, regenerated with an added f projector that was set by agreement with VASP.", "The gap in r²SCAN+rVV10 is usually too narrow, but the 4f levels that are left out, above all Pr's and Tb's, can really lie inside a wide gap, and make the real one narrower still."], "structure": {"cell": {"a": 7.254, "b": 4.181, "c": 7.288, "beta": 109.34}, "sites": [["Na", "1a", 0, 0, 0], ["Na", "1e", 0.5, 0.5, 0], ["Pr", "1f", 0, 0.5, 0.5], ["Ho", "1g", 0.5, 0, 0.5], ["Se", "2m", 0.2572, 0, 0.7394], ["Se", "2n", 0.2653, 0.5, 0.266]], "relaxed_in": "r²SCAN+rVV10", "starting_structure": "a calculated one from the Alexandria database"}, "values": {"refractive_index_at_long_wavelengths": 2.39, "electronic_permittivity": 5.71, "refractive_index_at_589_nm": 2.57, "refractive_index_at_589_nm_by_polarisation": {"perpendicular to the ab plane": 2.44, "along b": 2.62, "along a": 2.63}, "birefringence_at_long_wavelengths": 0.143, "birefringence_at_589_nm": 0.196, "abbe_number": null, "onset_of_direct_absorption_at_1_per_μm_eV": 3.23, "onset_above_band_gap_eV": 0.71, "onset_of_direct_absorption_at_10_per_μm_eV": 3.4, "direct_absorption_at_589_nm_per_μm": 0, "efficiency_of_an_ideal_solar_cell_0.5_μm_thick_by_direct_absorption_percent": 3.9}, "ground_state": {"method": "r²SCAN+rVV10", "program": "our DFT code", "energy_above_hull_meV_per_atom": 9, "magnetic_order_without_4f_moments": "none"}, "notes_on_the_results": {"notes": ["Every transition is moved up by 0.44 eV, which makes the least direct gap 2.52 eV, as in HSE06. That is also its band gap.", "The transition across r²SCAN+rVV10's least direct gap, at Γ, is weak: its Kane energy 2|p|²/m is 0.07 eV, as a mean over polarisations. That is summed over the 2 transitions within about 0.03 eV of the lowest. The first transition at that point whose mean Kane energy is 1 eV or more lies 0.88 eV higher.", "Direct absorption that is under 1 per μm, but can still matter in a thick piece, begins at the least direct gap of 2.52 eV.", "Some polarisation reaches 1 per μm at 3.16 eV, and at 3.33 eV all of them do, a spread of 0.17 eV. The first polarisation lies along b and the last at 11° from c, 90° apart.", "Up to 10 eV, the mean ε₂, smoothed by 0.1 eV, has peaks of 9.4 at 3.9 eV and 10 at 6.5 eV.", "The mean index rises by 0.1654 from 656 to 486 nm, for an Abbe number of 9.5, which doesn't count, since the crystal absorbs at or near those wavelengths.", "Sunlight (AM1.5G) offers 6.0 mA/cm² above the band gap of 2.52 eV, of which a film 500 nm thick on a mirror, with no reflection at its front, absorbs 1.9. With only the radiative loss of a perfect absorber with that gap, a film's efficiency would be 3.9%."]}, "run_times": {"this_property": ["Our DFT code, HSE06 single point with band energies (8 atoms, 48 k-points, bands at 4 k-points): 3.2 min on 16 vCPUs (Intel Xeon).", "Our DFT code, r²SCAN+rVV10 single point with independent-particle optics (8 atoms, 80 k-points, 101 bands, k·p interpolation between the k-points): 82 s on 4 vCPUs (Intel Xeon).", "Our DFT code, r²SCAN+rVV10 single point with independent-particle optics (8 atoms, 80 k-points, 1 k-point for the optics, 25 empty bands): 37 s on 4 vCPUs (Intel Xeon).", "Together these used 60 vCPU-minutes."]}}